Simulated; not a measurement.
{"formula": "Li4PdCrO6", "space_group": "C2", "property": "magnetic ordering temperature, exchange couplings and magnons", "method": {"name": "r²SCAN fit to collinear orders' energies, with a classical Monte Carlo", "program": "The DFT code and UppASD 6.0.2", "known_error": "On insulators in our tests, it came within a quarter of the measured ordering temperature for 8 of 17, and was mostly too high."}, "notes": ["These values belong to the calculated collinear order, which may well not be the real one, and another order would have others.", "The couplings are from the energies of collinear orders, with the relaxed crystal held. 10 runs were made, in cells of up to 24 atoms. The k-meshes have 90 to 108 points.", "They are fitted to E = −Σ J e·e over pairs of unit vectors, so a positive J favours parallel spins. There are 5 couplings, out to 6.5 Å, which take in those of longer bonds. They have as many terms as there are energies, so nothing tests the fit.", "The Curie–Weiss temperature is much rougher than an ordering temperature, and can have the wrong sign where couplings compete.", "A coupling's neighbours are the number of such pairs that an atom of its first site has, on average.", "With the same couplings, quantum spins S would have mean-field and Curie–Weiss temperatures (S + 1)/S times as large as these classical ones.", "For Cr, Mn, Fe and Ni, r²SCAN's couplings are about 1.2 to 2.2 times too strong (judging by Alaei et al., arXiv:2504.15764). Classical spins order too low, which partly hides that in the temperature.", "The remaining notes are on the crystal's structure and ground state.", "r²SCAN can choose the wrong magnetic order, or give one to a crystal that really has none."], "caution": "The crystal's structure or ground state is in some doubt; see the notes after the results.", "values": {"curie_temperature_K": 17, "mean_field_temperature_K": 26, "curie_weiss_temperature_K": 26, "model_keeps_the_order": true, "magnon_bandwidth_meV": 10, "spin_wave_stiffness_meV_Å2": 19, "exchange_stiffness_pJ_per_m": 0.15, "mean_spins_with_what_they_induce_μB": {"Cr": 2.0}, "chief_couplings": [{"pair": "Cr–Cr", "distance_Å": 5.03, "neighbours": 2, "J_meV": 1.17}, {"pair": "Cr–Cr", "distance_Å": 5.03, "neighbours": 4, "J_meV": 0.98}, {"pair": "Cr–Cr", "distance_Å": 5.03, "neighbours": 2, "J_meV": 0.21}, {"pair": "Cr–Cr", "distance_Å": 5.83, "neighbours": 2, "J_meV": -0.13}, {"pair": "Cr–Cr", "distance_Å": 6.51, "neighbours": 4, "J_meV": 0.06}]}, "structure": {"cell": {"a": 5.025, "b": 8.718, "c": 5.045, "beta": 109.19}, "sites": [["Li", "2a", 0, 0, 0], ["Li", "2a", 0, 0.3261, 0], ["Li", "2a", 0, 0.6731, 0], ["Li", "2b", 0, 0.1697, 0.5], ["Pd", "2b", 0, 0.8336, 0.5], ["Cr", "2b", 0, 0.5023, 0.5], ["O", "4c", 0.2255, 0.6608, 0.7312], ["O", "4c", 0.2327, 0.4905, 0.2725], ["O", "4c", 0.2451, 0.3445, 0.7328]], "relaxed_in": "r²SCAN", "starting_structure": "a calculated one from the Open Quantum Materials Database"}, "ground_state": {"method": "r²SCAN", "program": "dft", "energy_above_hull_meV_per_atom": 50, "magnetic_order": "ferromagnetic", "kind_of_order_is_decided_in_this_method": false}, "notes_on_the_results": {"notes": ["All of one atom's couplings add up to: Cr +6.67 meV.", "In the model this order is stable against every small turn, so no spiral, canting or other order lies lower.", "The magnons are from linear spin-wave theory without anisotropy. Their stiffness is the geometric mean of three principal values that run from 4.5 to 41 meV Å².", "The remaining notes are on the crystal's structure and ground state.", "The magnetic order is undecided, since the lowest states are too close to rank with confidence.", "The gap depends on the order: in r²SCAN and on the same k-points, another state, with opposed spins and no net moment, has a gap that is 0.09 eV wider.", "Without a U, the gap in r²SCAN of a compound with moments on an open d shell can be several times too narrow."]}, "run_times": {"this_property": ["r²SCAN single point, 10 runs (24 atoms, spin-polarised): from 17 s (90 k-points) to 78 s (108 k-points) on 16 vCPUs, summing to 6.3 min.", "UppASD, classical Heisenberg Monte Carlo temperature scan with the model's ground state and spin waves (1 spin and 7 couplings per cell, supercells of some thousands of spins): 13 s on 16 vCPUs (Intel Xeon).", "Together these used 1.7 vCPU-hours."]}}